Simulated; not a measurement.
{"step": "HCl* → Cl* + H*", "face": "IrAl(110)", "about": "Part of a network of reactions for the thermal atomic layer deposition of IrAl on itself. The slab was cut from the crystal at rev-vdW-DF2's lattice (a = 3.006 Å), and is 6.5 Å thick, with its lowest 50% of atoms held and Al and Ir outermost. In rev-vdW-DF2 it had the lowest surface energy, by only 1 to 3%, of 8 endings of 5 low-index faces that aren't polar, each in its smallest cell, at chemical potentials midway between those of the film's equilibria with its two neighbouring solids. In rev-vdW-DF2's tests of this slab with Cl, CO and an adatom, a finer k-mesh than the energies' moved an energy of adsorption by up to 0.04 eV (2.2%), a wider cell (where the site was the same) by 0.02 eV (1.0%), and more held layers by 0.08 eV (4.1%), where the percentages are of those energies' mean size.", "method": "Plane-wave PAW DFT in our DFT code. rev-vdW-DF2 made the structures and vibrations, from starts that learned potentials proposed, and r²SCAN+rVV10, optB88-vdW and RPBE are single points on those structures. optB88-vdW is close kin to rev-vdW-DF2, so their agreement shows little, and RPBE has no dispersion, so it binds large fragments too weakly. A star marks what is adsorbed. Each fragment is alone in its cell on a clean face, where a film that grows is crowded and rough. Energies are electronic, with no zero-point energy unless they say so. The slab is Al32Ir32, with its lowest 32 atoms held, in a cell of 1.02 nm² by 22.5 Å, with a dipole correction. Its k-mesh is 2×2 shifted for structures and 3×3 for energies, which are extrapolated from a Gaussian smearing of 0.2 eV. Each energy had a search for lower electronic states. rev-vdW-DF2's also tested for a magnet, and the other methods have spin only where it found one. Wavenumbers are with the slab held still, so by the reduced mass the stretch of a bond to one of its atoms is too low, by up to about half where that atom is much the lighter. Reactants and products are each at their lowest found, and apart, from runs that aren't among those timed here. Free molecules and solids were relaxed in rev-vdW-DF2 too, in cells and meshes of their own, and each method has one cutoff for them and the slab. Atoms count as bonded within 1.22 times the sum of their covalent radii plus 0.1 Å, and hollows of different stacking aren't told apart.", "search": "The learned potential PET-MAD began 18 scans and 40 guesses with the bonds half made, and refined the lowest, which it also tried at 24 other places. Another learned potential climbed from 32 copies of the lowest tops. DFT tried 3 of the lowest paths, and a lower one may exist. Moves between sites and conformers are taken to be faster than the step. One calculator jumped between all these structures, which is the likely cause of any warning on its trajectory's energy.", "known_errors": ["Against 15 barriers of small molecules on Ru, Rh, Ir and NiAl, derived from measurements (three are those of functionals that match molecular beams, one of them RPBE), the mean absolute error was 0.41 eV (46% of the mean size) in rev-vdW-DF2, 0.50 (55%) in r²SCAN+rVV10, 0.35 (39%) in optB88-vdW and 0.16 (18%) in RPBE. On average rev-vdW-DF2 put the 7 from the gas 0.56 eV (77%) too low, the 5 splittings on the surface 0.29 eV (31%) too low and the 3 recombinations 0.28 eV (22%) too high. In rev-vdW-DF2, 29 differences between them of over 0.2 eV (0.87 on average) were 58% off, and 86% had the right sign. So rev-vdW-DF2 missed our pass mark (0.2 eV and 25%, with differences under 50% off and 85% right in sign). RPBE met it. Trends between faces are barely tested. No measured case had a halogen, a precursor or a large ligand, or was on Mo or a silicide.", "A random 162 steps were searched again on PET-MAD alone, about three times as hard and from another seed. In rev-vdW-DF2 its top was over 0.1 eV lower (about 14% of a typical barrier) in 24, and that much higher in 11. Only 10 of the lower ones were converged saddles that lead to the products, and those were at most 0.5 eV lower.", "As a test of the program alone, VASP made r²SCAN+rVV10 single points on the same structures for 1099 steps of smaller fragments without spin. Its barriers differed from our DFT code's by a mean 0.004 eV (0.6% of their mean size), and by at most 0.03."], "outcome": "The top is a saddle that was converged on DFT's forces, with a negative curvature along its mode. DFT relaxations from its two sides gave the structures before and after it. Those could stop at 0.05 eV/Å, so either may be a shelf and no true minimum. The saddle's mode hardly changes the reacting Cl–H distance, so it's mainly another motion, such as a turn, a slide or an approach to the slab.", "top_above_the_reactants_eV": {"rev-vdW-DF2": 0.05, "r²SCAN+rVV10": 0.01, "optB88-vdW": 0.08, "RPBE": 0.18, "range": "0.17 eV, of values near zero (0.07 eV without RPBE)"}, "top_above_the_free_molecule_eV": {"rev-vdW-DF2": -0.22, "r²SCAN+rVV10": -0.27, "optB88-vdW": -0.22, "RPBE": 0.16, "range": "0.43 eV, 198% of their mean size (0.05 eV without RPBE)", "signs": "differ, but only by RPBE's"}, "reaction_energy_eV": {"rev-vdW-DF2": -1.37, "r²SCAN+rVV10": -1.56, "optB88-vdW": -1.32, "RPBE": -1.08, "range": "0.48 eV, 36% of their mean size (0.24 eV without RPBE)", "signs": "agree"}, "rates": {"about": "By transition-state theory, at kT/h over the highest in free energy of the top and the two sides, with no tunnelling, diffusion or count of equivalent paths. Where two fragments meet, a constant is per site, and is to be multiplied by both coverages. The adsorbate's atoms vibrate harmonically on a rigid slab, with imaginary modes and those under 50 cm⁻¹ raised to that, which understates the entropy of what is loosely bound.", "°C": [200, 300, 400], "forward": {"rev-vdW-DF2_zero_point_change_to_the_top_eV": -0.01, "rev-vdW-DF2_prefactor_over_the_top_at_300_°C_per_s": "1.4e+12", "log10_rate_constant_per_s": {"rev-vdW-DF2": [11.6, 11.7, 11.8], "r²SCAN+rVV10": [12.1, 12.1, 12.1], "optB88-vdW": [11.4, 11.5, 11.6], "RPBE": [10.3, 10.6, 10.9], "range": [1.8, 1.5, 1.2], "range_without_RPBE": [0.7, 0.6, 0.5]}}, "backward": {"rev-vdW-DF2_zero_point_change_to_the_top_eV": -0.01, "rev-vdW-DF2_prefactor_over_the_top_at_300_°C_per_s": "5.6e+12", "log10_rate_constant_per_s": {"rev-vdW-DF2": [-2.4, 0.3, 2.2], "r²SCAN+rVV10": [-3.9, -1.0, 1.0], "optB88-vdW": [-2.1, 0.5, 2.3], "RPBE": [-0.5, 1.8, 3.4], "range": [3.4, 2.8, 2.4], "range_without_RPBE": [1.8, 1.5, 1.3]}}, "from_the_gas": {"about": "Of an ideal gas that is trapped at every collision, and then either leaves or takes this step, on 15 sites a nm².", "collisions_per_site_and_s_at_10_Pa": [13000.0, 12000.0, 11000.0], "log10_chance_per_collision": {"rev-vdW-DF2": [-0.2, -0.3, -0.5], "r²SCAN+rVV10": [-0.1, -0.1, -0.2], "optB88-vdW": [-0.2, -0.3, -0.4], "RPBE": [-3.8, -3.4, -3.1], "range": [3.7, 3.3, 2.9], "range_without_RPBE": [0.1, 0.2, 0.3]}}}, "in_rev-vdW-DF2": {"apart": {"HCl*": "no bond to the slab", "Cl*": "Cl to 2 Al and 1 Ir", "H*": "H to 1 Ir"}, "along_the_path": {"before": {"eV_against_the_top_on_the_structures_mesh": -0.05, "parting_Cl1–H2_Å": 1.33, "bonded": "no bond to the slab"}, "top": {"eV_against_the_top_on_the_structures_mesh": 0.0, "parting_Cl1–H2_Å": 1.35, "bonded": "no bond to the slab"}, "after": {"eV_against_the_top_on_the_structures_mesh": -1.51, "parting_Cl1–H2_Å": 3.35, "bonded": "Cl to 2 Al and 1 Ir; H to 1 Ir"}}, "at_the_top": {"bonds_to_the_slab_Å": "none, and the nearest contact is 2.42 Å", "own_bonds_Å": {"Cl1–H2": 1.35}, "bader_charge_e": -0.07, "bader_charges_e": {"Cl1": -0.34, "H2": 0.27}, "work_function_eV": {"clean": 5.22, "with_it": 5.3}, "largest_move_of_a_slab_atom_Å": 0.06, "wavenumbers_cm-1": "37i 37 39 388 395 1993", "structure_Å": "Cl1 0.00 0.00 2.76; H2 0.62 0.84 1.90"}}, "notes": ["No barrier was sought between the gas and its adsorbed state."], "run_times": ["a search for a fragment's poses with the learned potential PET-MAD (66 atoms): 126 s on 16 vCPUs (Intel Xeon).", "a search for a step's saddles with the learned potential PET-MAD (66 atoms): 532 s on 16 vCPUs (Intel Xeon).", "rev-vdW-DF2 search for a saddle and its ends in our DFT code, with the learned potential PET-MAD choosing the steps, 2 runs (66 atoms): 175 to 1,186 s each on 16 vCPUs (AMD EPYC, Intel Xeon).", "rev-vdW-DF2 relaxation of a slab in our DFT code (64 atoms): 18 s on 16 vCPUs (AMD EPYC).", "rev-vdW-DF2 single point on a slab in our DFT code, with a search for lower electronic states, 3 runs (64 to 66 atoms): 18 to 173 s each on 16 vCPUs (AMD EPYC).", "r²SCAN+rVV10 single point on a slab in our DFT code, with a search for lower electronic states, 2 runs (64 to 66 atoms): 67 to 118 s each on 16 vCPUs (AMD EPYC, Intel Xeon).", "optB88-vdW single point on a slab in our DFT code, with a search for lower electronic states, 2 runs (64 to 66 atoms): 24 to 106 s each on 16 vCPUs (AMD EPYC, Intel Xeon).", "RPBE single point on a slab in our DFT code, with a search for lower electronic states, 2 runs (64 to 66 atoms): 18 to 20 s each on 16 vCPUs (AMD EPYC).", "searches for saddles and their ends with a learned potential, and not DFT (66 atoms): 23 s on one shared H100.", "rev-vdW-DF2 force constants of an adsorbate by finite differences in our DFT code (66 atoms): 148 s on 16 vCPUs (AMD EPYC)."]}